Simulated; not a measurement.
{"formula": "RbLaSiS4", "space_group": "Pnma", "property": "effective masses", "method": {"name": "r²SCAN+rVV10 without spin–orbit coupling or phonons, as the bare bands' conductivity masses, averaged over each edge's carriers at 300 K", "program": "The DFT code and BoltzTraP2 26.3.1", "known_error": "In our tests against HSE06 with spin–orbit coupling, r²SCAN's mean masses were 8% off for the electrons of 12 semiconductors and 13% off for the holes of nine, which were mostly too light."}, "notes": ["A carrier's mass is the harmonic mean over directions.", "The distance to the next band is the least at one k-point, among the states within 0.1 eV of the edge.", "Values are capped at 50 mₑ. A heavier mass is only rough, and the interpolation's noise can make it far too light.", "Coordinates of k are in the reciprocal axes of the conventional cell.", "The remaining notes are on the crystal's structure and ground state.", "The gap in r²SCAN+rVV10 is typically 20 to 30% too narrow, by our tests."], "values": {"electron_mass_mₑ": 2.0, "electron_masses_by_direction_mₑ": {"along b": 1.1, "along c": 1.9, "along a": "over 50"}, "electron_density_of_states_mass_mₑ": 3.5, "effective_density_of_conduction_states_at_300_K_per_cm3": 1.6e+20, "conduction_bottom_at": "zone-boundary point k = (0.5, 0, 0.5)", "distance_to_the_next_conduction_band_eV": 0.0, "hole_mass_mₑ": 0.94, "hole_masses_by_direction_mₑ": {"along b": 0.32, "along c": 20, "along a": "over 50"}, "hole_density_of_states_mass_mₑ": 3.3, "effective_density_of_valence_states_at_300_K_per_cm3": 1.5e+20, "valence_top_at": "Γ", "distance_to_the_next_valence_band_eV": 0.0}, "structure": {"cell": {"a": 17.106, "b": 6.624, "c": 6.523}, "sites": [["Rb", "4c", 0.216, 0.25, 0.0245], ["La", "4c", 0.4753, 0.25, 0.2117], ["Si", "4c", 0.4081, 0.25, 0.7154], ["S", "4c", 0.0292, 0.25, 0.8644], ["S", "4c", 0.3345, 0.25, 0.4583], ["S", "8d", 0.1112, 0.0021, 0.4097]], "relaxed_in": "r²SCAN+rVV10", "starting_structure": "a calculated one from the Materials Project"}, "ground_state": {"method": "r²SCAN+rVV10", "program": "dft", "energy_above_hull_meV_per_atom": 0, "magnetic_order": "none"}, "notes_on_the_results": {"notes": ["Electrons, whose edge lies at the zone-boundary point k = (0.5, 0, 0.5): 1.06 mₑ along b, 1.91 along c and 240 along a, with a harmonic mean of 2.04. Their density-of-states mass, with all bands and valleys, is 3.48 mₑ. Two bands meet at the edge.", "Holes, whose edge lies at Γ: 0.32 mₑ along b, 19.6 along c and 66 along a, with a harmonic mean of 0.94. Their density-of-states mass, with all bands and valleys, is 3.33 mₑ. At the edge's own wavevector, the next band lies 0.02 eV lower. Among the states within 0.1 eV of the edge, that vertical distance falls to zero."]}, "run_times": {"this_property": ["r²SCAN+rVV10 single point with band energies, 6 runs (28 atoms, 18 k-points): from 20 s (bands at 24 k-points) to 96 s (bands at 320 k-points) on 16 vCPUs (AMD EPYC), summing to 5.9 min.", "BoltzTraP2, band interpolation and Boltzmann transport (28 atoms, 16 bands, 551 irreducible k-points): 8 s on 4 vCPUs (AMD EPYC).", "Together these used 95 vCPU-minutes."]}}